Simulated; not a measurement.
{"series": "Fe adatoms at steps of Ti", "what_changes": "the step", "about": "These values are gathered from the members' own records, and the series may have further members that aren't given here. A pair of members is compared in the methods that have both. The methods disagree on it if two put it in opposite orders, each by more than any stated margin, and it's otherwise too close to tell if one is within that margin. Signs are counted likewise. A percentage is null where the mean size is within the margin. Agreement between methods doesn't show that they're right.", "quantities": [{"quantity": "barrier for hopping along the step's foot, in eV", "methods_and_checks": ["Plane-wave PAW in the DFT code. Sites and paths were searched on a learned potential that was corrected to each member's first method, and were converged in every semilocal one, while any hybrid's values are single points. The steps lie only four to six rows apart, and wider terraces weren't tried. That, the slab's thinness and its k-mesh can each move a small value by a large part of itself. A barrier for hopping is the highest saddle on the lowest route that was found from the adatom's lowest site to a copy of it, less that site's energy. Against 5 measured barriers along steps, r²SCAN+rVV10's median error is 35% (0.27 eV), and against 10 measured Ehrlich–Schwoebel barriers it is 0.15 eV (120% of their mean size), with 0.68 eV the worst. PBEsol's are 39% and 136%, and RPBE's 30% and 98%. Always guessing the median measured value would err by 18% and 0.05 eV (44%), so both miss our marks. It was noticed afterwards that one measured descent probably counts from a trap at the step's brink. Counted so, r²SCAN+rVV10's median error falls to 0.10 eV (85%), which still misses. Real steps have kinks, at which descent can be easier."], "members": [{"member": "a B step (with a triangular microfacet) of Ti(0001)", "note": "Its own record lists a doubt, and the adatom is only metastable on the surface.", "r²SCAN+rVV10": 0.134, "RPBE": 0.164}, {"member": "an A step (with a square microfacet) of Ti(0001)", "note": "Its own record lists a doubt, and the adatom is only metastable on the surface.", "r²SCAN+rVV10": 0.424, "RPBE": 0.539}], "agreement": {"margin": 0.02, "all methods": {"on_each_member's_sign": {"agree": 2, "disagree": 0}, "on_each_pair's_order": {"agree": 1, "disagree": 0}}}}, {"quantity": "Ehrlich–Schwoebel barrier, by a hop, in eV"}, {"quantity": "Ehrlich–Schwoebel barrier, by exchange, in eV"}, {"quantity": "energy at the step's foot, from the terrace, in eV", "methods_and_checks": ["Plane-wave PAW in the DFT code. Sites and paths were searched on a learned potential that was corrected to each member's first method, and were converged in every semilocal one, while any hybrid's values are single points. The steps lie only four to six rows apart, and wider terraces weren't tried. That, the slab's thinness and its k-mesh can each move a small value by a large part of itself. It is negative where the step's foot binds the adatom more strongly than the terrace does. It wasn't checked against measurements."], "members": [{"member": "a B step (with a triangular microfacet) of Ti(0001)", "note": "Its own record lists a doubt, and the adatom is only metastable on the surface.", "RPBE": -0.596}, {"member": "an A step (with a square microfacet) of Ti(0001)", "note": "Its own record lists a doubt, and the adatom is only metastable on the surface.", "RPBE": -0.725}], "agreement": {"margin": 0.02}}, {"quantity": "adsorption energy at the step's foot, in eV", "methods_and_checks": ["Plane-wave PAW in the DFT code. Sites and paths were searched on a learned potential that was corrected to each member's first method, and were converged in every semilocal one, while any hybrid's values are single points. The steps lie only four to six rows apart, and wider terraces weren't tried. That, the slab's thinness and its k-mesh can each move a small value by a large part of itself. An adsorption energy is from the clean slab and the free atom, and is negative where the atom binds. Against 26 measured adsorption energies of metal atoms, nearly all on metals, r²SCAN+rVV10's median error is 26% (0.53 eV; always guessing the measured median gives 15%), and it binds too strongly in 21. That misses our mark of 10%."], "members": [{"member": "a B step (with a triangular microfacet) of Ti(0001)", "note": "Its own record lists a doubt, and the adatom is only metastable on the surface.", "r²SCAN+rVV10": -4.574, "RPBE": -4.381}, {"member": "an A step (with a square microfacet) of Ti(0001)", "note": "Its own record lists a doubt, and the adatom is only metastable on the surface.", "r²SCAN+rVV10": -4.638, "RPBE": -4.469}], "agreement": {"margin": 0.02, "all methods": {"on_each_member's_sign": {"agree": 2, "disagree": 0}, "on_each_pair's_order": {"agree": 0, "disagree": 1}}}}]}